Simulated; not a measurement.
{"formula": "Zn2RuCl8", "space_group": "P-1", "property": "refractive index and optical absorption", "method": {"name": "r²SCAN+rVV10 by independent particles, moved to HSE06's gap, without excitons, local fields, phonons or spin–orbit coupling", "program": "dft", "known_error": "We have no test on magnets, and in our tests on 54 other crystals with direct gaps over 1.2 eV, it missed the refractive index measured below the gap by 3% on average."}, "notes": ["The onsets share the error of HSE06's gap. In our one test on a magnet of a 4d or 5d metal HSE06's gap was about 2 eV wider than the measured one, and in 44 magnetic insulators of 3d metals it missed by 0.7 eV on average.", "The remaining notes are on the crystal's structure and ground state.", "Without a U, the gap in r²SCAN+rVV10 of a compound with moments on an open d shell can be several times too narrow.", "r²SCAN+rVV10 can choose the wrong magnetic order, or give one to a crystal that really has none."], "caution": "Some of these results are doubtful; see the notes after them.", "values": {"refractive_index_at_long_wavelengths": 2.16, "electronic_permittivity": 4.7, "refractive_index_at_589_nm": 1.61, "refractive_index_at_589_nm_by_polarisation": {"along a": 0.35, "at 3° from b": 2.2, "perpendicular to the ab plane": 2.28}, "birefringence_at_long_wavelengths": 0.309, "birefringence_at_589_nm": 1.929, "abbe_number": null, "onset_of_direct_absorption_at_1_per_μm_eV": 1.85, "onset_above_band_gap_eV": 0.01, "onset_of_direct_absorption_at_10_per_μm_eV": 1.87, "direct_absorption_at_589_nm_per_μm": 12, "efficiency_of_an_ideal_solar_cell_0.5_μm_thick_by_direct_absorption_percent": 22.2}, "structure": {"cell": {"a": 6.037, "b": 6.686, "c": 6.86, "alpha": 64.29, "beta": 89.49, "gamma": 89.7}, "sites": [["Zn", "2i", 0.4764, 0.7214, 0.288], ["Ru", "1a", 0, 0, 0], ["Cl", "2i", 0.1644, 0.6503, 0.1161], ["Cl", "2i", 0.1701, 0.1114, 0.6666], ["Cl", "2i", 0.3152, 0.105, 0.1294], ["Cl", "2i", 0.3527, 0.6175, 0.6389]], "relaxed_in": "r²SCAN+rVV10", "starting_structure": "a calculated one from the Alexandria database"}, "ground_state": {"method": "r²SCAN+rVV10", "program": "dft", "energy_above_hull_meV_per_atom": 23, "magnetic_order": "antiferromagnetic"}, "notes_on_the_results": {"notes": ["Every transition is moved up by 1.31 eV, which makes the least direct gap 1.85 eV, as in HSE06. That is also its band gap, to within 0.02 eV.", "The transition across r²SCAN+rVV10's least direct gap is weak: its Kane energy 2|p|²/m is 0.09 eV, as a mean over polarisations. No transition at that point up to 3.0 eV higher has a mean Kane energy of 1 eV. But absorption is strong just above that gap, so the transition across the least direct gap doesn't describe the edge.", "Some polarisation reaches 1 per μm at 1.85 eV, and each has done so by 2.38 eV. But they don't all reach it at once until 2.62 eV.", "Up to 9 eV, the mean ε₂, smoothed by 0.1 eV, has 5 peaks, of which the lowest in energy and the most prominent are 3.5 at 1.9 eV, 3.8 at 3.0 eV, 2.9 at 5.7 eV and 3.7 at 7.2 eV.", "Light of 589 nm lies above the direct gap, so the index there is the real part of a complex one, which we haven't tested and which can change fast with the wavelength. The mean index doesn't rise from 656 nm to 486, where it is 2.83 and 2.37, so it has no Abbe number.", "The mean indices, the absorption, its onsets and the efficiency are from n and k averaged over the three principal polarisations, whose permittivities are the eigenvalues of the complex tensor. The electronic permittivity is the mean of those eigenvalues in the static limit, and so needn't be the mean index squared. At 589 nm the three polarisations have indices of 0.36, 2.20 and 2.28, and coefficients 4πk/λ of 35, 0.17 and 0.60 per μm. The onsets that are given for single polarisations are for linear ones, which needn't be these. Where the polarisations differ much, a real film or powder can be far from their mean, depending on its grains' size and orientation. For the first polarisation, ε₁ is negative, and a flat face would reflect 69% of the light, so the coefficient says how fast light dies away inside the crystal, and not how much of a beam is absorbed. Strong transitions at lower photon energies push at least one polarisation's ε₁ near or below zero there. Local fields and those transitions' lifetimes would move and weaken that resonance, so the values at this wavelength are only rough.", "Sunlight (AM1.5G) offers 18.6 mA/cm² above the band gap of 1.84 eV, of which a film 500 nm thick on a mirror, with no reflection at its front, absorbs 15.7. With only the radiative loss of a perfect absorber with that gap, a film's efficiency would be 22.2%. That is as uncertain as the absorption near the edge.", "The shift exceeds the gap that it corrects, so the strength of the absorption near the edge is uncertain. Where that absorption is strong, the index is uncertain too, even at long wavelengths. In a magnet one shift for all transitions is crude, and those within an ion's own shell, which colour many such crystals, are missing. Local fields would lower the index and the absorption most for light polarised perpendicular to its layers. In our tests on four layered semiconductors, that index less the one within the layers was 0.2 to 0.6 too high, so a large birefringence may be half the real one, and a small one many times too small or of the wrong sign.", "The remaining notes are on the crystal's structure and ground state.", "The crystal's relaxation began in space group C2/m with 11 atoms in the primitive cell, and didn't keep that symmetry.", "The ground state leaves out spin–orbit coupling, which is strong on Ru, and can change or remove the moments, and with them the order and any gap."]}, "run_times": {"this_property": ["HSE06 single point with band energies (22 atoms, 18 k-points, bands at 9 k-points, spin-polarised): 79 s on 16 vCPUs (Intel Xeon).", "r²SCAN+rVV10 single point with independent-particle optics (22 atoms, 120 k-points, 60-point k-mesh for the optics, 199 bands, k·p interpolation between the k-points, spin-polarised): 2.2 min on 16 vCPUs (Intel Xeon).", "r²SCAN+rVV10 single point with independent-particle optics (22 atoms, 120 k-points, 1 k-point for the optics, 42 empty bands, spin-polarised): 1.8 min on 16 vCPUs (Intel Xeon).", "Together these used 85 vCPU-minutes."]}}